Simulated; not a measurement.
{"formula": "Mg2TeSe", "space_group": "Cm", "property": "point defect", "of": {"defect": "Li on Mg's site", "site": ["Mg", "2a", 0.7451, 0, 0.2121]}, "method": {"name": "r²SCAN+rVV10 supercell at one k-point, searched from several starting structures in PBEsol, corrected for its size, and set against HSE06's band edges", "program": "VASP 6.6.1, with our DFT code for the band edges and the permittivity, and pydefect 0.10.1 for the correction", "known_error": "Twenty-four acceptors' levels were 0.26 eV from measured ones on average, and mostly too deep, and localised holes were up to 0.8 eV too deep; formation energies were 0.5 eV off for Schottky and Frenkel pairs, nearly all in halides, and a like calculation of neutral oxygen vacancies was 0.8 eV off."}, "notes": ["Charges from +1 to −1 were calculated, in a supercell of 48 atoms whose images lie 11.5 Å apart. There, at one mean-value k-point, away from Γ, VASP relaxed twelve defect structures with PBEsol, and then, with r²SCAN+rVV10, the best at each charge that the defect held. A relaxation stops, often at its first step in the second functional, once it is predicted to gain under 4 meV more in the first or 8 meV in the second, and that gain is counted. One that runs out of steps may have up to 50 meV left. The size correction (after Kumagai and Oba) uses a static permittivity of 7.0 to 7.1 by axis. Of three sites it is on the one that is lowest at a charge of −1, by 0.02 and 0.02 eV in PBEsol. Its other charges were started only there, and on another site its levels may differ. Of the four sites that Mg has, only three were calculated.", "The remaining notes are on the crystal's structure and ground state.", "The gap in r²SCAN+rVV10 is typically 20 to 30% too narrow, by our tests.", "With spin–orbit coupling a gap in r²SCAN+rVV10 is usually too narrow, so it needn't be nearer the real one than the gap without."], "caution": "Some of these results are doubtful; see the notes after them.", "structure": {"cell": {"a": 14.476, "b": 4.377, "c": 7.567, "beta": 100.3}, "sites": [["Mg", "2a", 0, 0, 0], ["Mg", "2a", 0.2345, 0, 0.7426], ["Mg", "2a", 0.4795, 0, 0.4596], ["Mg", "2a", 0.7451, 0, 0.2121], ["Te", "2a", 0.4294, 0, 0.7971], ["Te", "2a", 0.6741, 0, 0.5307], ["Se", "2a", 0.1814, 0, 0.0488], ["Se", "2a", 0.9257, 0, 0.2862]], "relaxed_in": "r²SCAN+rVV10", "starting_structure": "a calculated one from the Alexandria database"}, "values": {"host_band_gap_eV": 3.01, "stable_charges": [0, -1], "further_charges_may_be_stable": true, "transition_levels": [{"charges": "0/-1", "above_valence_band_eV": 0.79, "below_conduction_band_eV": 2.22, "kind": "hole localised at the defect"}], "formation_energy_with_fermi_level_at_valence_band_top_eV": {"0": 1.05, "-1": 1.84}, "formation_energy_with_fermi_level_in_mid_gap_eV": 0.34, "growth_for_these_energies": {"favours_the_defect": "most", "chemical_potentials_from_elements_at_0_K_eV": {"Li": -1.72, "Mg": -1.97}, "in_equilibrium_with": ["the phases into which the crystal would decompose, in its place", "solid MgTe from the Materials Project", "solid Li₂Te from the Materials Project", "solid MgTe₂ from the Materials Project"]}, "unpaired_electrons": {"0": 1, "-1": 0}, "capture_of_a_carrier": {"charge_before": 0, "captures": "electron", "zero_phonon_line_eV": 2.22, "relaxation_energy_eV": 0.69, "mean_phonon_energy_meV": 22, "huang_rhys_factor": 30.6, "classical_barrier_to_nonradiative_capture_eV": 0.86, "emission_peak_if_radiative_eV": 1.53, "emission_width_at_300_K_eV": 0.46}}, "ground_state": {"method": "r²SCAN+rVV10", "program": "our DFT code", "energy_above_hull_meV_per_atom": 26, "magnetic_order": "none"}, "notes_on_the_results": {"notes": ["Aligned by the mean electrostatic potential, HSE06's valence-band top lies 0.29 eV below r²SCAN+rVV10's, and its conduction-band bottom level with r²SCAN+rVV10's, whose gap is 2.72 eV with the supercell's settings. These values leave out spin–orbit coupling, which narrows the ground state's gap by 0.10 eV. Unless it is said below, a deep level stays put while those edges move, so its depth changes by that edge's shift.", "At the level (0/−1) the hole is localised on a single Te (one with 1 Li and 3 Mg neighbours). Its energy is taken from the orbital that it empties, in the distorted cell with that orbital filled, since r²SCAN would spread it out, and moves with the valence-band top from r²SCAN to HSE06. It isn't known whether the defect can turn positive, since no starting structure put a second hole into the first one's distortion.", "At a charge of −1, it has 3 Se at 2.53 to 2.59 Å and 1 Te at 2.76 Å, where Mg had 3 Se at 2.57 to 2.60 Å and 1 Te at 2.78 Å. At a charge of 0 the defect has the localised hole. 69% of its orbital is on one Te, with 15% on another Te nearby. The first Te's 3 bonds to Mg, of 2.73 Å, lengthen by 0.07 Å, and its bond to Li, of 2.76 Å, lengthens by 0.74 Å. The Te moves 0.51 Å relative to those neighbours.", "These energies put the crystal 26 meV per atom above its competing phases of other formulas, which is within the functional's error, so it is taken as level with them, which narrows the chemical potentials' range or fixes them.", "At a charge of 0 the defect can capture an electron from the conduction-band bottom, which frees 2.22 eV. The atoms then move, by 6.0 amu^½ Å in mass-weighted distance, and give 0.69 eV to phonons, so the emission peaks at 1.53 eV. Of that relaxation, 0.10 eV is the correction for the cell's size, mostly for the ions' polarisation beyond it. The motion and its forces are only those within the cell. By the forces that set off that motion, the phonons' mean energy is 22 meV, and so the Huang–Rhys factor is 31. That makes the band 0.29 eV wide at half its height in the cold, and 0.46 eV at 300 K. The two states' parabolas cross 0.86 eV up, which is the classical barrier to capture without light. Any error in HSE06's gap passes into these energies. Stiff modes rule the phonons' mean energy, so the Huang–Rhys factor is a lower bound. In our tests in GaN, this method's emission peaks were 0.15 to 0.9 eV too low.", "With the Fermi level at the valence-band top, the formation energy is 2.21 eV at a charge of +1. By these runs that charge is never stable, and in a larger cell the defect may not keep it.", "With the Fermi level less than 1.17 eV below the conduction-band bottom its energy is below zero, so it would form until it had pushed the Fermi level back.", "Only the nearest neighbours are listed, so longer bonds may be left out. HSE06 often makes so wide a gap too narrow, by a few tenths of an eV or, in the widest, by over 2 eV, so levels may lie further from one edge or both than is given, and one just inside the true gap may be missed. The edges' error also passes into the formation energies of charged states, and of those with a shallow or localised carrier.", "Another form of this crystal is 3 meV per atom lower, so this one may be unstable to a distortion that this supercell can't hold."]}, "run_times": {"this_property": ["Our DFT code, r²SCAN single point, 2 runs (8 atoms): 9 s (48 k-points) and 21 s (160 k-points) on 4 vCPUs (AMD EPYC).", "Our DFT code, r²SCAN single point with band energies, 3 runs (8 atoms, 48 k-points): from 12 s (bands at 16 k-points) to 26 s (bands at 97 k-points) on 4 vCPUs (AMD EPYC), summing to 50 s.", "Our DFT code, HSE06 single point with band energies (8 atoms, 48 k-points, bands at 1 k-point): 46 s on 16 vCPUs (AMD EPYC).", "Our DFT code, r²SCAN single point with band energies (8 atoms, 80 k-points, bands at 4 k-points): 24 s on 4 vCPUs (Intel Xeon).", "Our DFT code, r²SCAN DFPT Γ-point phonons, permittivity and Born charges with their ground state (8 atoms, 72 k-points, further k-points of its own for the field's response): 55 s on 16 vCPUs (Intel Xeon).", "pydefect, finite-size charge corrections, 19 runs: 1 to 3 s each on 4 vCPUs, summing to 37 s.", "Its runs, timed or not, include those on the perfect crystal, and any on an element, but not those behind its hull of competing phases."]}}